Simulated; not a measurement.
{"formula": "Ni4Pd2Pt", "space_group": "Cmmm", "property": "plasma frequency and Fermi velocity", "method": {"name": "r²SCAN", "program": "The DFT code and BoltzTraP2 26.3.1", "known_error": "In our tests on 28 metals, its plasma frequencies missed the measured ones by 13% in the median and were mostly too high, most of all in the magnets Fe and FeSn, at 1.7 and 2.6 times the measured."}, "notes": ["BoltzTraP2 interpolated the bands from 972 irreducible k-points. The sums over the Fermi surface are at 300 K, without spin–orbit coupling. The plasma frequency is Drude's, unscreened. All electrons are taken to have one mean free path λ, which isn't calculated. Correlations that make electrons heavier are left out.", "These are the figures of the magnetic order that is given, and can change much with that order.", "The remaining notes are on the crystal's structure and ground state.", "r²SCAN can give a metal moments that are too large, or that the real one lacks, and can choose the wrong order."], "caution": "The crystal's structure or ground state is in some doubt; see the notes after the results.", "values": {"plasma_frequency_eV": 5.91, "rms_fermi_velocity_1e5_m_per_s": 4.55, "resistivity_times_mean_free_path_1e-16_ohm_m2": 7.94, "lowest_plasma_frequency_eV": 4.78, "highest_plasma_frequency_eV": 6.44, "resistivity_times_mean_free_path_along_best_axis_1e-16_ohm_m2": 6.42, "resistivity_times_mean_free_path_along_worst_axis_1e-16_ohm_m2": 13.6, "spin_polarisation_of_current_percent": 36}, "structure": {"cell": {"a": 2.669, "b": 25.282, "c": 2.661}, "sites": [["Ni", "4i", 0, 0.0725, 0], ["Ni", "4j", 0, 0.3675, 0.5], ["Pd", "4i", 0, 0.2031, 0], ["Pt", "2c", 0.5, 0, 0.5]], "relaxed_in": "r²SCAN", "starting_structure": "a calculated one from the Alexandria database"}, "ground_state": {"method": "r²SCAN", "program": "dft", "energy_above_hull_meV_per_atom": 81, "magnetic_order": "ferromagnetic", "kind_of_order_is_decided_in_this_method": false}, "notes_on_the_results": {"notes": ["The plasma frequency is 6.44 eV along a, 6.37 along c and 4.78 along b, with a root mean square of 5.91.", "The resistivity times λ is 6.42 × 10⁻¹⁶ Ω m² along a, 6.72 along c and 13.6 along b, with a harmonic mean of 7.94.", "The mean plasma frequency is 4.88 eV for the majority spin and 3.35 eV for the minority spin, which add in squares. In these sums the two spins have 0.18 and 0.64 states per eV and atom, with root-mean-square velocities of 7.95 and 2.92 × 10⁵ m/s. With one relaxation time, the current's spin polarisation is 36%, in favour of the majority spin.", "The remaining notes are on the crystal's structure and ground state.", "The magnetic order is undecided, since the lowest states are too close to rank with confidence."]}, "run_times": {"this_property": ["r²SCAN single point with band energies, 6 runs (7 atoms, 936 k-points, spin-polarised): from 15 s (bands at 320 k-points) to 52 s (bands at 404 k-points) on 16 vCPUs, summing to 3.2 min.", "BoltzTraP2, band interpolation and Boltzmann transport, 3 runs (7 atoms): from 33 s (25 bands, 972 irreducible k-points) to 50 s (24 bands, 169 irreducible k-points) on 4 vCPUs (AMD EPYC), summing to 2.1 min.", "Together these used 60 vCPU-minutes."]}}